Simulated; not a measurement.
{"formula": "Pb2Mn2O5", "space_group": "Pnma", "property": "band gap", "method": {"name": "HSE06, without phonons or spin–orbit coupling, but for the values that name the coupling", "program": "dft", "known_error": "In our tests on 44 magnetic insulators of 3d metals, HSE06 missed the measured gap, mostly an edge of absorption, by 0.7 eV on average, and was usually too wide."}, "notes": ["HSE06 can hold up moments and open a false gap in a compound that is really a metal, as many with one d electron or a mixed valence are.", "That is with the moments along c, and is only an estimate, since a magnet's band edges may be other states in the two methods.", "Coordinates of k are in the reciprocal axes of the conventional cell.", "The remaining notes are on the crystal's structure and ground state.", "r²SCAN+U can choose the wrong magnetic order, or give one to a crystal that really has none."], "caution": "The crystal's structure or ground state is in some doubt; see the notes after the results.", "values": {"band_gap_eV": 1.74, "gap_type": "direct", "valence_top_at": "Γ", "conduction_bottom_at": "Γ", "least_direct_gap_eV": 1.74, "band_gap_with_spin_orbit_eV": 1.74, "sizes_of_the_largest_moments_within_atomic_spheres_μB": {"Mn": 3.36}}, "structure": {"cell": {"a": 5.835, "b": 3.79, "c": 21.796}, "sites": [["Pb", "4c", 0.0755, 0.25, 0.0707], ["Pb", "4c", 0.1447, 0.25, 0.3111], ["Mn", "4c", 0.4305, 0.25, 0.9501], ["Mn", "4c", 0.3966, 0.25, 0.6856], ["O", "4c", 0.0603, 0.25, 0.1762], ["O", "4c", 0.1024, 0.25, 0.4715], ["O", "4c", 0.1941, 0.25, 0.8934], ["O", "4c", 0.2011, 0.25, 0.6124], ["O", "4c", 0.1555, 0.25, 0.7574]], "relaxed_in": "r²SCAN+U (U = 1.7 eV on Mn)", "starting_structure": "a calculated one from the Materials Project"}, "ground_state": {"method": "r²SCAN+U", "program": "dft", "energy_above_hull_meV_per_atom": 50, "band_gap_eV": 0.49, "band_gap_with_spin_orbit_eV": 0.49, "magnetic_order": "antiferromagnetic"}, "notes_on_the_results": {"notes": ["The valence bands are as high at the zone-boundary point k = (0, 0, 0.5), to within 0.01 eV.", "Spin–orbit coupling doesn't change the gap in r²SCAN+U on this structure, and so is taken not to change HSE06's.", "The coupling changes the ground state's gap by at most a third, and on average narrows its direct gaps by under a third of the least one, so the bands are taken not to be inverted by it.", "The remaining notes are on the crystal's structure and ground state.", "The crystal's relaxation moved far from the starting structure.", "The ground state's band edges weren't searched for again with spin–orbit coupling, so its gap with that may be too wide."]}, "run_times": {"this_property": ["HSE06 single point with band energies (36 atoms, 18 k-points, bands at 8 k-points, spin-polarised): 3.4 min on 32 vCPUs (AMD EPYC)."]}}